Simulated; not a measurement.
{"formula": "PaOTeI", "space_group": "R3m", "property": "relaxed structure and formation energy", "method": {"name": "r²SCAN+rVV10", "program": "dft", "known_error": "On compounds of Pa to Cm in our tests, with or without rVV10, it missed over 50 measured formation enthalpies by 0.07 to 0.08 eV per atom and 147 volumes by 2.2% on average. Its competing phases and elements may have used any of our builds. Put on one zero, their energies agreed within 0.13 meV per atom in nine of ten, but about one magnetic run in fifty ended in another state."}, "notes": ["A learned potential took the relaxation's first steps, and DFT finished it. No distortion of lower symmetry was looked for, except any that an order of spins or orbitals brings, so the crystal may be unstable against one.", "The values with spin–orbit coupling rest on a further run, with no atom moved. All the others leave it out. With Pa to Cm we haven't tested the coupling's effect on the formation energy against measurement, and it can differ much between functionals and between programs.", "The hull is built from a list of measured and predicted phases of these elements, in the same method. Most of those were relaxed by a learned potential and then loosely by DFT, which in a few left the potential's cell as it was.", "In our tests the cohesive energies of Th to Cm missed by up to 1 eV per atom.", "Our list of phases has no other structure of this formula, so none was compared.", "Few compounds of Pa have been made, so a missing competing phase is likelier than usual.", "Protactinium has no stable isotope, so this crystal is radioactive.", "Its two gaps alone don't show whether spin–orbit coupling has inverted the bands.", "Where empty 5f levels set the gap, that in r²SCAN+rVV10 can be far narrower than a hybrid functional's, and we haven't tested it against measurement.", "With spin–orbit coupling a gap in r²SCAN+rVV10 is usually too narrow, unless the bands are inverted, so it needn't be nearer the real one than the gap without."], "caution": "Some of these results are doubtful; see the notes after them.", "structure": {"cell": {"a": 3.914, "c": 23.597}, "sites": [["Pa", "3a", 0, 0, 0], ["O", "3a", 0, 0, 0.3273], ["Te", "3a", 0, 0, 0.7566], ["I", "3a", 0, 0, 0.5642]], "relaxed_in": "r²SCAN+rVV10", "before_relaxation": {"source": "a calculated one from the Alexandria database", "space_group": "R3m", "cell": {"a": 3.933, "c": 24.87}, "sites": [["Pa", "3a", 0, 0, 0], ["O", "3a", 0, 0, 0.3277], ["Te", "3a", 0, 0, 0.7529], ["I", "3a", 0, 0, 0.5687]]}}, "values": {"formation_energy_eV_per_atom": -2.06, "energy_above_hull_meV_per_atom": 11, "cohesive_energy_eV_per_atom": 5.48, "band_gap_eV": 0.39, "gap_is_direct": false, "least_direct_gap_eV": 0.42, "density_g_per_cm3": 7.98, "volume_Å3_per_atom": 26.09, "magnetic_order": "none", "formation_energy_with_spin_orbit_eV_per_atom": -2.079, "band_gap_with_spin_orbit_eV": 0.21, "least_direct_gap_with_spin_orbit_eV": 0.25, "dimensions_of_bonding": 2, "is_polar": true, "nearest_neighbours_Å": {"Pa–O": 2.26, "Pa–Te": 3.1, "O–I": 3.21}, "neighbours": {"Pa": "3 O at 2.26 Å, 3 Te at 3.10 Å and 3 I at 3.31 Å [PaO₃Te₃I₃ tricapped trigonal prism]", "O": "3 Pa at 2.26 Å", "Te": "3 Pa at 3.10 Å", "I": "3 O at 3.21 Å and 3 Pa at 3.31 Å"}, "shortest_distances_of_other_pairs_Å": {"Pa–Pa": 3.91}, "lowest_mixture_of_other_formulas": [{"formula": "PaTe3", "space_group": "P2_1/m", "share_of_atoms": 0.333, "formation_energy_eV_per_atom": -0.881, "structure_is_by_analogy": true}, {"formula": "PaOI2", "space_group": "R3m", "share_of_atoms": 0.333, "formation_energy_eV_per_atom": -2.22, "structure_is_from": "Alexandria"}, {"formula": "PaO2I", "space_group": "Cmcm", "share_of_atoms": 0.333, "formation_energy_eV_per_atom": -3.11, "structure_is_by_analogy": true}], "energy_above_that_mixture_meV_per_atom": 11}, "notes_on_the_results": {"notes": ["With a gap as narrow as this crystal's, r²SCAN+rVV10 can put the wrong valley lowest, as it does in Ge.", "Through its 3 O, 3 Te and 3 I, Pa shares faces with 6 Pa.", "The strongest bonds, judged by their lengths, form layers, and the shortest contact between those is Te–I at 4.02 Å.", "The formation energy is relative to tetragonal Pa, O₂ molecules, trigonal Te and solid I₂.", "No moments survive from a start with parallel spins.", "The band gap is indirect, from Γ to a point near k = (0, 0.21, 0.22). The least direct gap lies at Γ. Here k is in the reciprocal axes of the conventional cell."]}, "run_times": {"relaxation_and_ground_state": ["The learned potential PET-MAD, first guess at the structure, which DFT may not use (4 atoms): 11 s on 4 vCPUs (AMD EPYC).", "r²SCAN+rVV10 single point, 3 runs (4 atoms): from 11 s (400 k-points) to 16 s (100 k-points, spin-polarised) on 4 vCPUs (Intel Xeon), summing to 38 s.", "r²SCAN+rVV10 relaxation, 2 runs (4 atoms): 18 s (400 k-points, 2 steps) and 19 s (242 k-points, 7 steps) on 4 vCPUs (Intel Xeon).", "r²SCAN+rVV10 single point with band energies, 3 runs (4 atoms, 256 k-points): from 10 s (bands at 12 k-points) to 19 s (bands at 151 k-points) on 4 vCPUs (Intel Xeon), summing to 42 s.", "r²SCAN+rVV10+SOC single point with band energies (4 atoms, 196 k-points, bands at 10 k-points): 28 s on 4 vCPUs (Intel Xeon).", "r²SCAN+rVV10+SOC single point with band energies (4 atoms, 196 k-points, with a search for the band edges over many further k-points): 10 s on 16 vCPUs (Intel Xeon).", "Together these used 13 vCPU-minutes."]}}